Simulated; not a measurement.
{"fragment": "O", "formula": "O", "face": "Ni(111)", "about": "Part of a network of reactions for the thermal atomic layer deposition of Ni on itself. The slab was cut from the crystal at rev-vdW-DF2's lattice (a = 3.497 Å), and is 6.1 Å thick, with its lowest 50% of atoms held. It's a magnet in rev-vdW-DF2, with up to 0.7 μB on an atom, and the learned potentials that proposed its structures take no spin. In rev-vdW-DF2's tests of this slab with Cl, CO and an adatom, a finer k-mesh than the energies' moved an energy of adsorption by up to 0.01 eV (0.8%), a wider cell (where the site was the same) by 0.007 eV (0.4%), and more held layers by 0.01 eV (0.6%), where the percentages are of those energies' mean size. r²SCAN+rVV10 makes the clean slab a stronger magnet than rev-vdW-DF2 does (0.81 μB an atom against 0.65), and can stand apart on it: counted from CH₄ and H₂, it puts a C atom 0.48 eV higher, against at most 0.13 on the pure metals without spin.", "method": "Plane-wave PAW DFT. rev-vdW-DF2 made the structures and vibrations, from starts that learned potentials proposed, and r²SCAN+rVV10, optB88-vdW and RPBE are single points on those structures. optB88-vdW is close kin to rev-vdW-DF2, so their agreement shows little, and RPBE has no dispersion, so it binds large fragments too weakly. A star marks what is adsorbed. Each fragment is alone in its cell on a clean face, where a film that grows is crowded and rough. Energies are electronic, with no zero-point energy unless they say so. The slab is Ni64, with its lowest 32 atoms held, in a cell of 0.85 nm² by 20 Å, with a dipole correction. Its k-mesh is 2×2 shifted for structures and 3×3 shifted for energies, which are extrapolated from a Gaussian smearing of 0.2 eV. Each energy had a search for lower electronic states. rev-vdW-DF2's also tested for a magnet, and the other methods have spin only where it found one. Free molecules and solids were relaxed in rev-vdW-DF2 too, in cells and meshes of their own, and each method has one cutoff for them and the slab. Atoms count as bonded within 1.22 times the sum of their covalent radii plus 0.1 Å, and hollows of different stacking aren't told apart. Wavenumbers are with the slab held still, so by the reduced mass the stretch of a bond to one of its atoms is too low, by up to about half where that atom is much the lighter.", "search": "The learned potential PET-MAD relaxed 32 starts, which were made by docking it at random sites. Another learned potential relaxed 48 more starts. DFT relaxed 2 of the proposed structures.", "known_errors": ["Against 9 binding energies of H, O and small molecules on Ru, Rh and Ir, derived from measurements, the mean absolute error was 0.33 eV (29% of the mean size) in rev-vdW-DF2, 0.49 (43%) in r²SCAN+rVV10, 0.33 (29%) in optB88-vdW and 0.29 (25%) in RPBE. In rev-vdW-DF2, all of them were too strong. RPBE's error is mostly that of NH₃ and two alkanes, which it binds too weakly or not at all. In rev-vdW-DF2, 7 differences between them of over 0.2 eV (0.61 on average) were 25% off, and 100% had the right sign. So rev-vdW-DF2 missed our pass mark (0.2 eV and 25%, with differences under 50% off and 85% right in sign). Trends between faces are barely tested. No measured case had a halogen, a precursor or a large ligand, or was on Mo or a compound.", "A random 75 early fragments were searched again, about three times as hard and from another seed. In rev-vdW-DF2 that found a state over 0.1 eV lower (3% of a mean formation energy) in 6 of them, by at most 0.8 eV. The larger ones among them had had about 50 to 65 starts on PET-MAD, where later ones have 112."], "formation_energy_eV": {"reaction": "H2O(g) → O* + H2(g)", "rev-vdW-DF2": -0.05, "r²SCAN+rVV10": -0.16, "optB88-vdW": -0.11, "RPBE": 0.36, "range": "0.52 eV, 306% of their mean size (0.11 eV without RPBE)", "signs": "differ, but only by RPBE's"}, "in_rev-vdW-DF2": {"bonded": "O to 3 Ni", "bonds_to_the_slab_Å": {"O1–Ni(s)": [1.82, 1.82, 1.83]}, "bader_charge_e": -0.85, "work_function_eV": {"clean": 5.33, "with_it": 5.5}, "d_band_centre_of_the_bonded_atoms_when_clean_eV": -1.46, "moment_of_the_cell_μB": {"clean": 41.45, "with_it": 41.27}, "largest_move_of_a_slab_atom_Å": 0.1, "wavenumbers_cm-1": "397 404 496", "poses_and_their_eV_above_it_on_the_structures_mesh": [["O to 3 Ni", 0.0], ["O to 3 Ni", 0.13]], "structure_Å": "O1 0.00 0.00 1.18; Ni(s) -1.28 0.74 0.09; Ni(s) 0.00 -1.47 0.09; Ni(s) 1.27 0.73 0.09"}, "run_times": ["a search for a fragment's poses with the learned potential PET-MAD (65 atoms): 47 s on 16 vCPUs (AMD EPYC).", "relaxations with a learned potential, and not DFT (65 atoms): 5 s on one shared H100.", "rev-vdW-DF2 relaxation of a slab, 3 runs (64 to 65 atoms): 67 to 84 s each on 16 vCPUs (AMD EPYC).", "rev-vdW-DF2 single point on a slab, with a search for lower electronic states, 3 runs (64 to 65 atoms): 79 to 221 s each on 16 vCPUs (AMD EPYC, Intel Xeon).", "r²SCAN+rVV10 single point on a slab, with a search for lower electronic states, 2 runs (64 to 65 atoms): 303 to 495 s each on 16 vCPUs (AMD EPYC, Intel Xeon).", "optB88-vdW single point on a slab, with a search for lower electronic states, 2 runs (64 to 65 atoms): 129 to 140 s each on 16 vCPUs (AMD EPYC).", "RPBE single point on a slab, with a search for lower electronic states, 2 runs (64 to 65 atoms): 141 to 365 s each on 16 vCPUs (Intel Xeon).", "rev-vdW-DF2 force constants of an adsorbate by finite differences in the DFT code (65 atoms): 379 s on 16 vCPUs (Intel Xeon)."]}